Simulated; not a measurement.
{"film": "Ir", "face": "Ir(100)", "precursor": "Ir(acac)3", "co_reactants": ["O2", "H2"], "abbreviations": {"Hacac": "acetylacetone (enol), C5H8O2", "acac": "acetylacetonate, C5H7O2"}, "about": "A calculated cycle of thermal atomic layer deposition (ALD), in growth on one face of the film itself, so it says nothing of nucleation on another material. Its values are calculated, and use a measurement only where they say so. The precursor and the process may never have been tried, and volatility wasn't calculated. * marks an adsorbed species, (g) a gas and (s) a solid. Formulas show which atoms are joined, and no multiple bonds.", "caveat": "In rev-vdW-DF2's tests of this slab with Cl, CO and an adatom, a finer k-mesh than the energies' moved an energy of adsorption by up to 0.009 eV (0.5%), a wider cell (where the site was the same) by 0.02 eV (0.9%), and more held layers by 0.06 eV (3.3%), where the percentages are of those energies' mean size. This face is as it was cut. A real clean Ir(100) takes on a denser, nearly hexagonal top layer, which many adsorbates undo, and which wasn't calculated.", "series": ["Thermal ALD on Ir(100) with O2 and then H2, in which the metal's precursor changes", "Thermal ALD on Ir(100) from Ir(acac)3, in which the co-reactant changes", "Thermal ALD from Ir(acac)3 and O2 and then H2, in which the film or its face changes"], "conditions": "Ir(acac)3 at 10 Pa for 2 s, then O2 at 100 Pa for 10 s, then H2 at 100 Pa for 10 s, each followed by 5 s in vacuum.", "method": {"slab": "The slab was cut from the crystal at rev-vdW-DF2's lattice (a = 3.859 Å), and is 7.7 Å thick, with its lowest 60% of atoms held. In rev-vdW-DF2 its surface energy is 22% above that of the lowest face that was tried, (111).", "dft": "Plane-wave PAW DFT in our DFT code. Each adsorbed fragment and each step was calculated alone on a slab about 11 to 14 Å wide. Learned potentials proposed poses and paths, and rev-vdW-DF2 gave the structures and the adsorbates' harmonic vibrations. r²SCAN+rVV10, optB88-vdW and RPBE are single points on those. optB88-vdW is close kin to rev-vdW-DF2, so their agreement shows little. RPBE has no dispersion, and can leave a molecule unbound on those structures, which acts as a false barrier to its landing, so its kinetics means little for bulky precursors.", "network": "The steps were listed by rule: the loss of each ligand, the scissions of small fragments, chosen transfers of H and of ligands, and the ways to volatile products. A step outside that list may be faster. A metal complex or silane that any of our cycles doses is taken only in the pose in which it lands, even where a step makes it on the face. Some have a form that is lower by 0.2 to about 2 eV, so such a step can be far too slow. A larger ligand breaks down only by the one or two routes that a rough search with the learned potential PET-MAD found easiest, and takes H in one order. That choice matters: for one Ru precursor, adding other cycles' carbon fragments cut the growth 7 to 600 times, and the precursor's own deposition thousands of times.", "rates": "Harmonic transition-state theory, on the adsorbates' own modes less a saddle's lowest, with those under 50 cm⁻¹ raised to that, and ideal gases with their full entropy. There's no tunnelling, and equivalent paths count once. Diffusion and a molecule's landing in its adsorbed state are assumed to have no barrier. An atom joins or leaves a solid, with no barrier, as a bare adatom. On a flat face a lone one usually lies well above the solid, so the last ligand may leave more easily at a real step or island. A metal atom can also do so with one of the face's O, as at a kink, and in a further run with one halogen. Either can give etching, which may or may not be real. Where DFT's layers of a compound film's own elements, or of Al or Zn, gather into islands, atoms also pass straight between those and the solids, which can speed etching as well as growth, though a step's values are a lone adatom's. Other atoms first have to leave theirs.", "simulation": "Our own mean-field rate equations, with 15 sites a nm² and nothing fitted to measurements, ran from the clean face for up to 100 cycles. Residues can go on building up for thousands, so even a growth that isn't marked as still changing may later fall, or stop. By-products never return, one with a metal, Si or B but no C or H leaves no faster than its vapour pressure in that functional allows (where it isn't also a reactant, and the calculated solids and 100 Pa of O2 can make it up; RPBE's is often many powers of ten above the others', and can give false etching), and the face keeps its structure. In a cycle, residues stay on top and block the face, and a solid that their chemical potentials favour is only noted. The precursor was also run by itself, on the steps that all its cycles on this face share, and once more with its metal's carbides, nitrides, oxides and phosphides free to grow and one atomic layer of the film within reach. Any carbon of its own can also become graphite, with no barrier, in a third such run, and in no other. In those three its own O, and its N except on a nitride, are crowded as its other fragments are. No other solid has a surface of its own, so the model can miss the growth of an oxide that ends a real window. The cycles ended sooner only where they repeated exactly, or were very slow to integrate. Any others are marked as still changing if their deposit varied by over 5% plus 0.005 atoms a nm² in the last 30, unless they swing. A swing's mean can depend on the time steps. Bare foreign adatoms that are under 1e-20 a site name no solid, unless the face also holds islands of them, or bare carbon chains.", "crowding": "A fragment's binding weakens as in DFT's layers of it, or of one with the same two or more atoms other than H, and steeply beyond the densest, which a small cell can make too sharp for a large ligand. Any other, and NH3, is raised by the layer's spreading pressure times its van der Waals footprint, and if it's volatile by at most its binding. Any attraction in DFT's layers is left out, unless single atoms gather into islands. A gas with a calculated vapour pressure counts as volatile above 1e-4 Pa, a sharp switch that can itself start or stop the growth. Only this cycle's own layers lend their curves, so another cycle on this face may crowd the same fragment differently. A molecule that may lie on top of the layer takes almost no room, so one that evaporates slowly can pile up past a layer. A metal complex's saddle is raised as its reactants are, and any other by the mean of its two sides. There are no hydrogen bonds between unlike species, so NH3 and H2O are hindered too much. In 5678 of our rev-vdW-DF2 calculations of a fragment or a saddle in a layer of another, made after this rule was chosen, the mean rise was 0.52 eV, and 0.80 eV by this rule, whose mean error was 0.50 eV (77% of the rises' mean size). 40% of those layers were of O, CO, Cl or F, and 75% on pure metals. A full layer can jam, since a step's products need their whole size in it, which can give a false lack of growth. Growth can be very sensitive to those sizes: making one residue 7% smaller cut one cycle's a hundredfold, and giving fragments that differ only in H their own sizes, in place of one, moved some onsets by over 200 K, in several functionals alike. The model also assumes that H crowds only H, that bare metal atoms crowd only each other, that a co-reactant's own O, N, halogen, Si, B, Al or Zn species crowd only each other (but for O beside a halide or oxide precursor), and that all the rest crowd each other. In DFT's layers those groups do crowd each other. The assumption stands in for a real layer's defects and for reactions on top of it, so the groups' amounts can add up to more than a real face holds. One further run has a single group. Where a layer was calculated in two cells, and its lone fragment binds more strongly in the wider one than in the narrower, that gain is left out, as is any smaller repulsion."}, "checks_against_measurements": ["This model missed our pass mark against published processes (70% of each outcome right, and temperatures within 50 K, better than guessing their median and 75% in order). So did an earlier version, whose cases guided its changes. It ran at its own doses, on flat faces, and is fitted to no case, but wasn't built blind to any. Growth counted, self-limited or not, at any temperature that the paper tried, unless one foreign solid stayed favoured. The figures are rev-vdW-DF2's. Its new cases are too few for a pass. Of 6 processes that grew the metal, it grew it in 3, but all of those are just old cases with one more dose. In 6 that grew an oxide or a nitride, it grew no metal, but nothing else either. For 7 precursors, its temperatures of decomposition were a mean 219 K from the published ones (42% of the absolute temperature; +162 K with its sign), or 120 K (23%; +40 K) if their carbon can become graphite, against 85 K for guessing their median. Many of the published ones are only upper bounds, and one is disputed. On the old cases, which are no test of the changes, it grew the metal in 19 of the 24 that did (RPBE in 4, and rev-vdW-DF2 in 2 if every adsorbate crowds every other), and wrongly in 3 of the 11 that didn't. It was off by 78 K (16%; +58 K) in 18 lowest reported temperatures of growth, against 47 K for guessing, and by 267 K (50%; +255 K) in 8 of decomposition, or 126 K (24%; +37 K) with graphite, against 86 K. Temperatures outside 50 to 650 °C count as those ends, and without graphite 9 of the 15 precursors didn't decompose below 650 °C. Most of the processes that grew the metal burn the ligands of Ru, Rh or Ir, and none confirms the model's growth from a chloride, or of a silicide or an aluminide.", "The model also missed our pass mark on published processes for Co, Cu, Ni, Pt, W and four nitrides, with no silicide or aluminide among them. They were listed beforehand, but the model was then changed after runs on closely related cycles, and a few weren't calculated. In rev-vdW-DF2 it grew the metal in 13 of 15 that did (7 if every adsorbate crowds every other, and 4 in RPBE), though two of those were only a Cu precursor's own decomposition. The count stayed at 13 until more of nitrogen's steps were added, which made it 14, but that came after these results had been seen, so the gain is no test. It grew the metal in just 2 of 12 more that had been set aside as poorer tests. It grew a conducting nitride in 2 of 10 that did, and only from 450 °C. Of 28 that gave an oxide, another nitride or nothing, it wrongly grew the conductor in 11 (4 with that crowding), and nothing in 14. With O₂ or O₃ as the only co-reactant, all 12 processes of Co, Cu, Ni and W really gave oxides, but it gave the metal in 7. It was off by a mean 122 K (23% of the absolute temperature; +89 K with its sign) in 11 lowest reported temperatures of growth, most of all on the nitrides, against 79 K for guessing their median. In 11 temperatures of decomposition, many only bounds and none on Cu or Ni, it was off by 264 K (51%; +264 K), or 135 K (26%; +84 K) with graphite, against 66 K. Those figures count as 650 °C the 2 that didn't grow below that, and the 7 that didn't decompose (1 with graphite).", "Against the tabulated enthalpies of 26 whole reactions of 12 precursors (halides, carbonyls and RuO₄), for each molecule of precursor, the mean absolute error was 1.57 eV (47% of the mean size) in rev-vdW-DF2, 1.59 (47%) in r²SCAN+rVV10, 1.94 (57%) in optB88-vdW and 1.76 (52%) in RPBE. Every one was too far uphill in every method, so the methods' spread doesn't show this error. VASP repeated three of them in all but RPBE, and was a further 0.05 to 0.36 eV uphill (2% to 13% of the error). In rev-vdW-DF2, 93 differences between them of over 0.3 eV (5.1 on average) were 15% off, and 95% had the right sign. So rev-vdW-DF2 missed our pass mark (0.5 eV and 15%). For 3 that burn two precursors' ligands, the mean absolute error was 5.53 eV (8.9% of the mean size) in rev-vdW-DF2, 4.46 (7.1%) in r²SCAN+rVV10, 5.67 (9.1%) in optB88-vdW and 4.88 (7.8%) in RPBE. So rev-vdW-DF2 missed our pass mark (the same).", "Against 15 barriers of small molecules on Ru, Rh, Ir and NiAl, derived from measurements (three are those of functionals that match molecular beams, one of them RPBE), the mean absolute error was 0.41 eV (46% of the mean size) in rev-vdW-DF2, 0.50 (55%) in r²SCAN+rVV10, 0.35 (39%) in optB88-vdW and 0.16 (18%) in RPBE. On average rev-vdW-DF2 put the 7 from the gas 0.56 eV (77%) too low, the 5 splittings on the surface 0.29 eV (31%) too low and the 3 recombinations 0.28 eV (22%) too high. In rev-vdW-DF2, 29 differences between them of over 0.2 eV (0.87 on average) were 58% off, and 86% had the right sign. So rev-vdW-DF2 missed our pass mark (0.2 eV and 25%, with differences under 50% off and 85% right in sign). RPBE met it. Trends between faces are barely tested. No measured case had a halogen, a precursor or a large ligand, or was on Mo or a silicide.", "Against 9 binding energies of H, O and small molecules on Ru, Rh and Ir, derived from measurements, the mean absolute error was 0.33 eV (29% of the mean size) in rev-vdW-DF2, 0.49 (43%) in r²SCAN+rVV10, 0.33 (29%) in optB88-vdW and 0.29 (25%) in RPBE. In rev-vdW-DF2, all of them were too strong. RPBE's error is mostly that of NH₃ and two alkanes, which it binds too weakly or not at all. In rev-vdW-DF2, 7 differences between them of over 0.2 eV (0.61 on average) were 25% off, and 100% had the right sign. So rev-vdW-DF2 missed our pass mark (0.2 eV and 25%, with differences under 50% off and 85% right in sign). Trends between faces are barely tested. No measured case had a halogen, a precursor or a large ligand, or was on Mo or a compound."], "this_network": {"fragments": 88, "steps": {"with a saddle": 154, "with no saddle on their lowest proposed path": 5, "with an estimated top": 2, "dropped, since a fragment of theirs falls apart by itself": 1, "left out for want of a value": 1}, "layers": 11, "left_out": ["C2H5* → CH3* + CH2*"]}, "how_steps_are_given": "Each functional's list is the reaction energy and the barrier (electronic, in eV), and log10 of the rate constant per second at 200, 300 and 400 °C. All are for the bare face, and count from reactants that lie apart, so crowding changes them. A rate is the constant times each reactant's coverage, and a landing's is for one site at its dose's pressure. The bonds and the prefactor are rev-vdW-DF2's, and the prefactor goes with the electronic barrier at 300 °C. The lists of fastest steps rank only scissions, chosen transfers and desorption, and not additions or most other reverse steps, which may be faster.", "cycle": {"simulation": "rev-vdW-DF2's at 200 °C", "outcome": "self-limited growth", "its last cycle's balance for each Ir atom, to two figures, without traces but with side reactions, which an endless supply of gas can make huge": "Ir(acac)3(g) + 10 H2(g) + 21 O2(g) → Ir(s) + 12 CO2(g) + 2.6 CO(g) + 21 H2O(g)", "route": "One closed route along that cycle's net flows, for one unit of Ir. Others run beside it, so its net reaction needn't be the balance. On balance this route takes up no H2.", "net": {"reaction": "Ir(acac)3(g) + 69/4 O2(g) → Ir(s) + 15 CO2(g) + 21/2 H2O(g)", "electronic energy, and free energy at 200, 300 and 400 °C with each gas at 1 bar, in eV": {"rev-vdW-DF2": [-71.2, -75.68, -76.65, -77.62], "r²SCAN+rVV10": [-70.15, -74.63, -75.6, -76.57], "optB88-vdW": [-70.88, -75.35, -76.32, -77.3], "RPBE": [-71.38, -75.85, -76.82, -77.8]}, "agreement": "The functionals agree on the sign at 300 °C, where they differ by up to 1.22 eV, or 2% of its mean size.", "by_other_methods": {"about": "Enthalpy at 298 K, partly from measurement. The gases and the solid's free atoms are in each method, in Gaussians, with rev-vdW-DF2's vibrations. The atoms condense by their elements' measured enthalpies of sublimation (CRC Handbook, 2000), and a compound forms from its elements in rev-vdW-DF2. It has no spin–orbit coupling, whose lowering of a heavy atom would put deposition further downhill. No rate or simulation uses it. Against the tabulated enthalpies of 12 reductions of gaseous halides and oxides by H₂, the mean absolute error was 0.46 eV (20% of the mean size) in ωB97M-V, 0.55 (23%) in ωB97M(2) and 0.35 (15%) in CCSD(T). So ωB97M-V missed our pass mark (0.5 eV and 15%). On the 26 reactions by which the slabs' methods were checked, the mean absolute error was 0.72 eV (21% of the mean size) in ωB97M-V, 0.85 (25%) in ωB97M(2) and 0.32 (9.4%) in CCSD(T). On the 3 that burn ligands, the mean absolute error was 1.68 eV (2.7% of the mean size) in ωB97M-V, 1.68 (2.7%) in ωB97M(2) and 0.32 (2.1%) in CCSD(T) (on the 1 that gave a value). No scored case had Rh or Ir.", "enthalpy_at_25_°C_eV": {"ωB97M-V": -74.46, "ωB97M(2)": -74.42}}}, "doses": [{"dose": "Ir(acac)3", "sum": "Ir(acac)3(g) → Ir(s) + CHCCH* + 7 H2(g) + 2 H2O(g) + CHC* + 4 CO* + 6 C*", "steps": [{"step": "Ir(acac)3(g) → Ir(acac)3*", "rev-vdW-DF2": [-3.12, 0.0, 3.6, 3.5, 3.5], "r²SCAN+rVV10": [-3.92, 0.0, 3.6, 3.5, 3.5], "optB88-vdW": [-3.13, 0.0, 3.6, 3.5, 3.5], "RPBE": [0.43, 0.43, -10.4, -9.6, -9.0]}, {"step": "Ir(acac)3* → Ir(CH3C(O)CHC(CH2)O)(acac)2* + H*", "rev-vdW-DF2": [-2.02, 0.67, 7.1, 8.1, 8.8], "r²SCAN+rVV10": [-2.46, 0.62, 7.6, 8.5, 9.2], "optB88-vdW": [-1.78, 0.75, 6.2, 7.4, 8.2], "RPBE": [-0.5, 0.72, 6.5, 7.7, 8.5], "bonds_at_the_saddle": "C–H 1.31 Å", "log10_prefactor": 14.0}, {"step": "Ir(CH3C(O)CHC(CH2)O)(acac)2* → Ir(acac)2* + CH3C(O)CHC(CH2)O*", "rev-vdW-DF2": [-0.87, 1.13, 4.4, 6.4, 7.7], "r²SCAN+rVV10": [-0.88, 1.3, 2.6, 4.9, 6.4], "optB88-vdW": [-0.75, 1.12, 4.5, 6.4, 7.7], "RPBE": [-1.02, 0.52, 10.9, 11.7, 12.2], "bonds_at_the_saddle": "Ir–O 2.79 Å", "log10_prefactor": 16.3}, {"step": "Ir(acac)2* → Ir(acac)* + acac*", "rev-vdW-DF2": [-0.37, 0.77, 4.5, 6.0, 7.0], "r²SCAN+rVV10": [-0.44, 0.76, 4.7, 6.1, 7.1], "optB88-vdW": [-0.29, 0.76, 4.7, 6.1, 7.1], "RPBE": [-0.34, 0.78, 4.5, 6.0, 7.0], "bonds_at_the_saddle": "Ir–O 2.44 Å", "log10_prefactor": 12.8}, {"step": "Ir(acac)* → Ir(CH3C(O)CHC(CH2)O)* + H*", "rev-vdW-DF2": [-0.5, 0.59, 7.9, 8.8, 9.4], "r²SCAN+rVV10": [-0.65, 8.1, 9.0, 9.5], "optB88-vdW": [-0.48, 0.68, 7.0, 8.0, 8.7], "RPBE": [-0.4, 0.7, 6.7, 7.8, 8.6], "bonds_at_the_saddle": "C–H 1.44 Å", "log10_prefactor": 14.0}, {"step": "Ir(CH3C(O)CHC(CH2)O)* → Ir* + CH3C(O)CHC(CH2)O*", "rev-vdW-DF2": [0.03, 0.71, 5.3, 6.6, 7.5], "r²SCAN+rVV10": [0.0, 0.73, 5.0, 6.3, 7.3], "optB88-vdW": [0.08, 0.69, 5.4, 6.7, 7.6], "RPBE": [0.24, 0.73, 5.0, 6.3, 7.3], "bonds_at_the_saddle": "Ir–O 3.24 Å", "log10_prefactor": 12.8}, {"step": "CH3C(O)CHC(CH2)O* → CH2C(O)CHC(CH2)O* + H*", "times": "2", "rev-vdW-DF2": [-0.48, 0.58, 8.0, 8.9, 9.6], "r²SCAN+rVV10": [-0.62, 0.52, 8.6, 9.4, 10.0], "optB88-vdW": [-0.43, 0.65, 7.3, 8.4, 9.1], "RPBE": [-0.36, 0.66, 7.2, 8.2, 9.0], "bonds_at_the_saddle": "C–H 1.30 Å", "log10_prefactor": 14.1}, {"step": "CH2C(O)CHC(CH2)O* → CH2C(O)CHC(CH)O* + H*", "times": "2", "rev-vdW-DF2": [-0.07, 0.61, 7.9, 8.8, 9.5], "r²SCAN+rVV10": [-0.11, 0.63, 7.7, 8.7, 9.4], "optB88-vdW": [0.02, 0.7, 6.9, 8.0, 8.8], "RPBE": [-0.08, 0.6, 8.0, 8.9, 9.5], "bonds_at_the_saddle": "C–H 1.48 Å", "log10_prefactor": 14.2}, {"step": "acac* → CH3C(CH)O* + CH3CO*", "rev-vdW-DF2": [-0.74, 0.41, 9.0, 9.8, 10.3], "r²SCAN+rVV10": [-0.91, 0.4, 9.1, 9.8, 10.4], "optB88-vdW": [-0.71, 0.41, 9.0, 9.7, 10.3], "RPBE": [-0.7, 0.35, 9.7, 10.3, 10.8], "bonds_at_the_saddle": "C–C 1.95 Å", "log10_prefactor": 13.4}, {"step": "CH2C(O)CHC(CH)O* → CHC(O)CHC(CH)O* + H*", "times": "2", "rev-vdW-DF2": [-0.12, 0.56, 8.4, 9.2, 9.8], "r²SCAN+rVV10": [-0.15, 0.59, 8.1, 9.0, 9.6], "optB88-vdW": [-0.04, 0.66, 7.4, 8.4, 9.1], "RPBE": [-0.14, 0.55, 8.6, 9.4, 9.9], "bonds_at_the_saddle": "C–H 1.48 Å", "log10_prefactor": 14.2}, {"step": "CHC(O)CHC(CH)O* → CHC(O)CC(CH)O* + H*", "times": "2", "note": "Its lowest proposed path had no saddle. Any further barrier is the height of a pose on that path over the lowest one.", "rev-vdW-DF2": [-0.39, 9.4, 10.3, 10.9], "r²SCAN+rVV10": [-0.35, 0.65, 8.4, 9.5, 10.3], "optB88-vdW": [-0.41, 0.55, 9.5, 10.4, 11.0], "RPBE": [-0.75, 0.19, 13.0, 13.1, 13.1], "log10_prefactor": 15.2}, {"step": "CHC(O)CC(CH)O* → CHC(O)CCO* + CH*", "times": "2", "rev-vdW-DF2": [-0.16, 0.84, 5.0, 6.5, 7.6], "r²SCAN+rVV10": [-0.24, 0.83, 5.1, 6.6, 7.6], "optB88-vdW": [-0.07, 0.82, 5.2, 6.7, 7.7], "RPBE": [-0.16, 0.84, 4.9, 6.5, 7.5], "bonds_at_the_saddle": "C–C 2.19 Å", "log10_prefactor": 13.9}, {"step": "CHC(O)CCO* → CHC(C)O* + CO*", "times": "2", "rev-vdW-DF2": [-0.79, 0.41, 9.1, 9.9, 10.4], "r²SCAN+rVV10": [-0.94, 0.37, 9.5, 10.2, 10.7], "optB88-vdW": [-0.84, 0.41, 9.2, 9.9, 10.4], "RPBE": [-0.95, 0.41, 9.1, 9.8, 10.4], "bonds_at_the_saddle": "C–C 1.88 Å", "log10_prefactor": 13.5}, {"step": "CH3C(CH)O* → CH3CCH* + O*", "rev-vdW-DF2": [-0.37, 0.93, 3.8, 5.5, 6.6], "r²SCAN+rVV10": [-0.31, 1.01, 2.9, 4.7, 6.0], "optB88-vdW": [-0.35, 0.95, 3.6, 5.3, 6.4], "RPBE": [-0.37, 0.98, 3.3, 5.0, 6.2], "bonds_at_the_saddle": "C–O 1.92 Å", "log10_prefactor": 13.6}, {"step": "CHC(C)O* → CCO* + CH*", "times": "2", "rev-vdW-DF2": [-1.02, 0.78, 5.9, 7.3, 8.3], "r²SCAN+rVV10": [-1.13, 0.82, 5.5, 7.0, 8.0], "optB88-vdW": [-0.9, 0.75, 6.2, 7.6, 8.5], "RPBE": [-0.99, 0.79, 5.8, 7.2, 8.2], "bonds_at_the_saddle": "C–C 2.17 Å", "log10_prefactor": 14.2}, {"step": "CH3CCH* → CH2CCH* + H*", "rev-vdW-DF2": [-0.16, 0.63, 7.1, 8.1, 8.8], "r²SCAN+rVV10": [-0.28, 7.8, 8.7, 9.3], "optB88-vdW": [-0.09, 0.72, 6.2, 7.4, 8.2], "RPBE": [0.02, 0.78, 5.5, 6.8, 7.7], "bonds_at_the_saddle": "C–H 1.45 Å", "log10_prefactor": 13.7}, {"step": "CH2CCH* → CHCCH* + H*", "rev-vdW-DF2": [0.34, 1.22, 1.9, 3.9, 5.3], "r²SCAN+rVV10": [0.24, 1.21, 2.0, 4.0, 5.4], "optB88-vdW": [0.42, 1.32, 0.8, 3.0, 4.5], "RPBE": [0.43, 1.31, 1.0, 3.1, 4.7], "bonds_at_the_saddle": "C–H 1.34 Å", "log10_prefactor": 14.6}, {"step": "CH3CO* → CH3C* + O*", "rev-vdW-DF2": [-0.1, 0.56, 7.4, 8.4, 9.1], "r²SCAN+rVV10": [-0.14, 0.6, 7.0, 8.0, 8.8], "optB88-vdW": [-0.07, 0.53, 7.7, 8.7, 9.4], "RPBE": [-0.12, 0.56, 7.5, 8.5, 9.2], "bonds_at_the_saddle": "C–O 1.99 Å", "log10_prefactor": 13.3}, {"step": "CCO* → CO* + C*", "times": "2", "rev-vdW-DF2": [-0.96, 0.61, 6.7, 7.8, 8.5], "r²SCAN+rVV10": [-1.12, 0.61, 6.7, 7.8, 8.5], "optB88-vdW": [-0.95, 0.65, 6.3, 7.4, 8.2], "RPBE": [-1.0, 0.6, 6.8, 7.8, 8.5], "bonds_at_the_saddle": "C–C 1.79 Å", "log10_prefactor": 13.1}, {"step": "CH3C* → CH2C* + H*", "rev-vdW-DF2": [0.09, 0.8, 4.9, 6.2, 7.1], "r²SCAN+rVV10": [0.0, 0.78, 5.2, 6.5, 7.3], "optB88-vdW": [0.16, 0.87, 4.2, 5.6, 6.7], "RPBE": [0.24, 0.92, 3.7, 5.2, 6.2], "bonds_at_the_saddle": "C–H 1.53 Å", "log10_prefactor": 13.3}, {"step": "CH2C* → CHC* + H*", "rev-vdW-DF2": [-0.34, 0.41, 9.7, 10.2, 10.6], "r²SCAN+rVV10": [-0.43, 0.37, 10.1, 10.6, 10.9], "optB88-vdW": [-0.3, 0.44, 9.3, 9.9, 10.4], "RPBE": [-0.23, 0.5, 8.7, 9.5, 10.0], "bonds_at_the_saddle": "C–H 1.44 Å", "log10_prefactor": 13.8}, {"step": "CH* → C* + H*", "times": "4", "rev-vdW-DF2": [0.09, 1.03, 3.5, 5.2, 6.5], "r²SCAN+rVV10": [0.01, 1.06, 3.3, 5.0, 6.3], "optB88-vdW": [0.13, 1.09, 2.9, 4.8, 6.1], "RPBE": [0.14, 1.08, 3.0, 4.8, 6.1], "bonds_at_the_saddle": "C–H 1.46 Å", "log10_prefactor": 14.3}, {"step": "2 H* → H2*, with no saddle by assumption", "times": "7", "note": "Many starts of H2* fell apart as they relaxed on the learned potential PET-MAD, so the simulation lets it split and rejoin with no saddle, beside any path that has one. DFT didn't test that.", "reaction_energy_eV": {"rev-vdW-DF2": 1.24, "r²SCAN+rVV10": 1.51, "optB88-vdW": 1.13, "RPBE": 1.04}}, {"step": "H2* → H2(g)", "times": "7", "rev-vdW-DF2": [0.05, 0.05, 11.7, 11.6, 11.6], "r²SCAN+rVV10": [0.07, 0.07, 11.5, 11.5, 11.4], "optB88-vdW": [0.06, 0.06, 11.5, 11.5, 11.5], "RPBE": [-0.03, 0.0, 12.6, 12.3, 12.2], "log10_prefactor": 12.1}, {"step": "Ir* → Ir(s)", "reaction_energy_eV": {"rev-vdW-DF2": -0.85, "r²SCAN+rVV10": -0.91, "optB88-vdW": -0.74, "RPBE": -0.7}}, {"step": "H* + O* → OH*", "times": "4", "rev-vdW-DF2": [-0.02, 0.82, 5.0, 6.5, 7.5], "r²SCAN+rVV10": [-0.02, 0.93, 3.8, 5.5, 6.7], "optB88-vdW": [-0.04, 0.86, 4.6, 6.1, 7.2], "RPBE": [-0.07, 0.84, 4.8, 6.2, 7.3], "bonds_at_the_saddle": "O–H 1.40 Å", "log10_prefactor": 13.6}, {"step": "2 OH* → H2O* + O*", "times": "2", "rev-vdW-DF2": [0.47, 0.47, 9.8, 10.8, 11.4], "r²SCAN+rVV10": [0.59, 0.59, 8.5, 9.7, 10.6], "optB88-vdW": [0.47, 0.47, 9.8, 10.8, 11.3], "RPBE": [0.35, 0.35, 10.9, 11.2, 11.5], "bonds_at_the_saddle": "O–H 1.22 Å, H–O 1.22 Å", "log10_prefactor": 14.9}, {"step": "H2O* → H2O(g)", "times": "2", "rev-vdW-DF2": [0.56, 0.56, 9.5, 10.3, 10.9], "r²SCAN+rVV10": [0.72, 0.72, 7.8, 9.0, 9.7], "optB88-vdW": [0.56, 0.56, 9.5, 10.3, 10.9], "RPBE": [0.14, 0.14, 13.0, 13.1, 13.1], "log10_prefactor": 15.3}]}, {"dose": "O2", "sum": "CHCCH* + 69/4 O2(g) + CHC* + 4 CO* + 6 C* → 15 CO2(g) + 3/2 H2O(g) + 7 O*", "steps": [{"step": "CHCCH* → CHC* + CH*", "rev-vdW-DF2": [-0.79, 0.97, 3.1, 4.8, 6.1], "r²SCAN+rVV10": [-0.91, 1.0, 2.8, 4.5, 5.8], "optB88-vdW": [-0.72, 1.04, 2.4, 4.2, 5.5], "RPBE": [-0.77, 1.0, 2.7, 4.5, 5.8], "bonds_at_the_saddle": "C–C 1.75 Å", "log10_prefactor": 13.3}, {"step": "O2(g) → O2*", "times": "69/4", "rev-vdW-DF2": [-2.0, 0.0, 5.2, 5.1, 5.1], "r²SCAN+rVV10": [-1.94, 0.0, 5.2, 5.1, 5.1], "optB88-vdW": [-2.02, 0.0, 5.2, 5.1, 5.1], "RPBE": [-1.32, 0.0, 5.2, 5.1, 5.1]}, {"step": "O2* → 2 O*, with no saddle by assumption", "times": "69/4", "note": "Many starts of O2* fell apart as they relaxed on the learned potential PET-MAD, so the simulation lets it split and rejoin with no saddle, beside any path that has one. DFT didn't test that.", "reaction_energy_eV": {"rev-vdW-DF2": -2.23, "r²SCAN+rVV10": -2.42, "optB88-vdW": -2.26, "RPBE": -2.06}}, {"step": "CHC* + O* → CHCO*", "times": "2", "rev-vdW-DF2": [0.01, 1.58, -3.9, -1.0, 1.1], "r²SCAN+rVV10": [0.12, 1.69, -5.1, -1.9, 0.3], "optB88-vdW": [-0.01, 1.53, -3.4, -0.5, 1.5], "RPBE": [-0.21, 1.57, -3.9, -0.9, 1.1], "bonds_at_the_saddle": "C–O 1.89 Å", "log10_prefactor": 12.9}, {"step": "CHCO* + O* → CHC(O)O*", "times": "2", "note": "Its lowest proposed path had no saddle. Any further barrier is the height of a pose on that path over the lowest one.", "rev-vdW-DF2": [-0.08, 0.49, 8.3, 9.3, 10.1], "r²SCAN+rVV10": [-0.13, 0.49, 8.3, 9.3, 10.1], "optB88-vdW": [-0.1, 0.43, 8.9, 9.8, 10.5], "RPBE": [-0.11, 0.45, 8.7, 9.7, 10.4], "log10_prefactor": 13.6}, {"step": "CHC(O)O* + O* → CC(O)O* + OH*", "times": "2", "rev-vdW-DF2": [0.2, 0.73, 6.4, 7.6, 8.4], "r²SCAN+rVV10": [0.21, 0.77, 6.0, 7.2, 8.0], "optB88-vdW": [0.29, 0.79, 5.8, 7.0, 7.9], "RPBE": [0.06, 0.81, 5.5, 6.8, 7.7], "bonds_at_the_saddle": "C–H 1.38 Å, H–O 1.26 Å", "log10_prefactor": 14.0}, {"step": "CC(O)O* → CO2* + C*", "times": "2", "rev-vdW-DF2": [-0.49, 0.61, 7.7, 8.8, 9.6], "r²SCAN+rVV10": [-0.72, 0.63, 7.5, 8.6, 9.4], "optB88-vdW": [-0.42, 0.59, 7.9, 8.9, 9.7], "RPBE": [-0.15, 0.55, 8.3, 9.3, 10.0], "bonds_at_the_saddle": "C–C 2.05 Å", "log10_prefactor": 14.1}, {"step": "CO2* → CO2(g)", "times": "15", "rev-vdW-DF2": [0.3, 0.3, 13.0, 13.1, 13.1], "r²SCAN+rVV10": [0.59, 0.59, 10.5, 11.6, 12.3], "optB88-vdW": [0.24, 0.24, 13.0, 13.1, 13.1], "RPBE": [-0.64, 0.0, 13.0, 13.1, 13.1], "log10_prefactor": 15.7}, {"step": "CH* + O* → HCO*", "rev-vdW-DF2": [0.26, 0.91, 2.9, 4.6, 5.8], "r²SCAN+rVV10": [0.32, 1.0, 1.9, 3.8, 5.1], "optB88-vdW": [0.23, 0.84, 3.7, 5.2, 6.3], "RPBE": [0.28, 0.93, 2.7, 4.4, 5.7], "bonds_at_the_saddle": "C–O 1.99 Å", "log10_prefactor": 12.6}, {"step": "HCO* → CO* + H*", "rev-vdW-DF2": [-0.87, 0.71, 7.1, 8.4, 9.3], "r²SCAN+rVV10": [-0.95, 0.84, 5.7, 7.2, 8.3], "optB88-vdW": [-0.91, 0.65, 7.7, 8.9, 9.7], "RPBE": [-1.19, 0.41, 10.3, 11.0, 11.5], "bonds_at_the_saddle": "C–H 1.17 Å", "log10_prefactor": 14.6}, {"step": "2 OH* → H2O* + O*", "times": "3/2", "values": "as above"}, {"step": "H2O* → H2O(g)", "times": "3/2", "values": "as above"}, {"step": "C* + O* → CO*", "times": "8", "rev-vdW-DF2": [-0.7, 1.42, -2.4, 0.2, 2.1], "r²SCAN+rVV10": [-0.64, 1.54, -3.7, -0.9, 1.2], "optB88-vdW": [-0.81, 1.34, -1.6, 0.9, 2.7], "RPBE": [-1.04, 1.44, -2.6, 0.1, 2.0], "bonds_at_the_saddle": "C–O 2.00 Å", "log10_prefactor": 12.7}, {"step": "CO* + O* → CO2*", "times": "13", "rev-vdW-DF2": [0.86, 0.95, 2.3, 4.0, 5.2], "r²SCAN+rVV10": [0.84, 1.04, 1.4, 3.3, 4.6], "optB88-vdW": [0.95, 1.0, 1.4, 3.2, 4.5], "RPBE": [1.14, 1.14, -0.6, 1.6, 3.1], "bonds_at_the_saddle": "C–O 1.71 Å", "log10_prefactor": 12.4}, {"step": "H* + O* → OH*", "values": "as above"}]}, {"dose": "H2", "sum": "7 H2(g) + 7 O* → 7 H2O(g)", "steps": [{"step": "H2(g) → H2*", "times": "7", "rev-vdW-DF2": [-0.05, 0.0, 5.8, 5.7, 5.7], "r²SCAN+rVV10": [-0.07, 0.0, 5.8, 5.7, 5.7], "optB88-vdW": [-0.06, 0.0, 5.8, 5.7, 5.7], "RPBE": [0.03, 0.03, 5.8, 5.7, 5.7]}, {"step": "H2* → 2 H*, with no saddle by assumption", "times": "7", "note": "Many starts of H2* fell apart as they relaxed on the learned potential PET-MAD, so the simulation lets it split and rejoin with no saddle, beside any path that has one. DFT didn't test that.", "reaction_energy_eV": {"rev-vdW-DF2": -1.24, "r²SCAN+rVV10": -1.51, "optB88-vdW": -1.13, "RPBE": -1.04}}, {"step": "H* + O* → OH*", "times": "14", "values": "as above"}, {"step": "2 OH* → H2O* + O*", "times": "7", "values": "as above"}, {"step": "H2O* → H2O(g)", "times": "7", "values": "as above"}]}]}, "competing_reactions": {"fastest_steps_of_each_reactant_and_ligand": {"Ir(acac)3*": [{"step": "Ir(acac)3* → Ir(CH3C(O)CHC(CH2)O)(acac)2* + H*", "values": "as above"}, {"step": "Ir(acac)3* + O* → Ir(CH3C(O)CHC(CH2)O)(acac)2* + OH*", "rev-vdW-DF2": [-2.04, 0.77, 5.0, 6.2, 7.1], "r²SCAN+rVV10": [-2.48, 0.79, 4.8, 6.1, 7.0], "optB88-vdW": [-1.82, 0.8, 4.7, 5.9, 6.9], "RPBE": [0.87, 3.9, 5.4, 6.4], "bonds_at_the_saddle": "C–H 1.56 Å, H–O 1.09 Å", "log10_prefactor": 13.0}, {"step": "Ir(acac)3* + O* → Ir(acac)2* + CH3C(O)2CHC(CH3)O*", "note": "Its top is the highest of several saddles.", "rev-vdW-DF2": [-1.99, 1.53, -2.8, 0.1, 2.1], "r²SCAN+rVV10": [-2.26, 1.55, -3.0, -0.1, 1.9], "optB88-vdW": [-1.7, 1.48, -2.2, 0.5, 2.5], "RPBE": [-0.83, 1.76, -5.3, -2.0, 0.3], "bonds_at_the_saddle": "Ir–O 2.06 Å, C–O 2.75 Å", "log10_prefactor": 13.5}, {"step": "Ir(acac)3* → Ir(acac)3(g)", "rev-vdW-DF2": [3.12, 3.12, -10.8, -5.0, -1.0], "r²SCAN+rVV10": [3.92, 3.92, -19.4, -12.1, -7.0], "optB88-vdW": [3.13, 3.13, -11.0, -5.2, -1.1], "RPBE": [-0.43, 0.0, 13.0, 13.1, 13.1], "log10_prefactor": 22.4}], "O2*": [{"step": "O2* → 2 O*", "rev-vdW-DF2": [-2.23, 0.08, 12.4, 12.5, 12.6], "r²SCAN+rVV10": [-2.42, 0.14, 11.7, 11.9, 12.1], "optB88-vdW": [-2.26, 0.06, 12.6, 12.7, 12.8], "RPBE": [-2.06, 0.08, 12.3, 12.5, 12.6], "bonds_at_the_saddle": "O–O 1.61 Å", "log10_prefactor": 13.2}, {"step": "O2* → O2(g)", "rev-vdW-DF2": [2.0, 2.0, -4.0, -0.4, 2.1], "r²SCAN+rVV10": [1.94, 1.94, -3.5, 0.0, 2.5], "optB88-vdW": [2.02, 2.02, -4.3, -0.6, 1.9], "RPBE": [1.32, 1.32, 3.2, 5.5, 7.1], "log10_prefactor": 17.1}], "H2*": [{"step": "H2* → 2 H*, with no saddle by assumption", "values": "as above"}, {"step": "H2* → H2(g)", "values": "as above"}], "acac*": [{"step": "acac* → CH3C(CH)O* + CH3CO*", "values": "as above"}, {"step": "acac* → CH3C(O)CHC(CH2)O* + H*", "rev-vdW-DF2": [-0.56, 0.52, 7.8, 8.6, 9.1], "r²SCAN+rVV10": [-0.78, 0.38, 9.3, 9.8, 10.2], "optB88-vdW": [-0.48, 0.62, 6.8, 7.7, 8.4], "RPBE": [-0.16, 0.88, 4.0, 5.4, 6.4], "bonds_at_the_saddle": "C–H 1.34 Å", "log10_prefactor": 13.1}, {"step": "acac* + O* → CH3C(O)CHC(CH2)O* + OH*", "rev-vdW-DF2": [-0.58, 0.87, 4.3, 5.7, 6.7], "r²SCAN+rVV10": [-0.8, 0.94, 3.6, 5.1, 6.2], "optB88-vdW": [-0.51, 0.86, 4.4, 5.8, 6.8], "RPBE": [-0.23, 0.92, 3.8, 5.3, 6.3], "bonds_at_the_saddle": "C–H 1.40 Å, H–O 1.20 Å", "log10_prefactor": 13.4}]}, "the_precursor_alone": {"about": "One dose and purge of the precursor on the clean face at 400 °C, in rev-vdW-DF2's simulation.", "gases_given_off_less_taken_up_per_nm2": {"H2(g)": 5.7, "CO(g)": 2.4, "H2O(g)": 0.9, "Ir(acac)3(g)": -0.62, "CO2(g)": 0.23}, "left_on_each_nm2": {"C*": 6.7}, "one_of_its_routes": "Ir(acac)3(g) → Ir(s) + 4 CO(g) + 17/2 H2(g) + 2 H2O(g) + 11 C*", "steps": [{"step": "Ir(acac)3(g) → Ir(acac)3*", "values": "as above"}, {"step": "Ir(acac)3* → Ir(CH3C(O)CHC(CH2)O)(acac)2* + H*", "values": "as above"}, {"step": "Ir(CH3C(O)CHC(CH2)O)(acac)2* → Ir(acac)2* + CH3C(O)CHC(CH2)O*", "values": "as above"}, {"step": "Ir(acac)2* → Ir(acac)* + acac*", "values": "as above"}, {"step": "Ir(acac)* → Ir(CH3C(O)CHC(CH2)O)* + H*", "values": "as above"}, {"step": "Ir(CH3C(O)CHC(CH2)O)* → Ir* + CH3C(O)CHC(CH2)O*", "values": "as above"}, {"step": "CH3C(O)CHC(CH2)O* → CH2C(O)CHC(CH2)O* + H*", "times": "2", "values": "as above"}, {"step": "CH2C(O)CHC(CH2)O* → CH2C(O)CHC(CH)O* + H*", "times": "2", "values": "as above"}, {"step": "acac* → CH3C(CH)O* + CH3CO*", "values": "as above"}, {"step": "CH2C(O)CHC(CH)O* → CHC(O)CHC(CH)O* + H*", "times": "2", "values": "as above"}, {"step": "CHC(O)CHC(CH)O* → CHC(O)CC(CH)O* + H*", "times": "2", "values": "as above"}, {"step": "CHC(O)CC(CH)O* → CHC(O)CCO* + CH*", "times": "2", "values": "as above"}, {"step": "CHC(O)CCO* → CHC(C)O* + CO*", "times": "2", "values": "as above"}, {"step": "CH3C(CH)O* → CH3CCH* + O*", "values": "as above"}, {"step": "CHC(C)O* → CCO* + CH*", "times": "2", "values": "as above"}, {"step": "CH3CCH* → CH2CCH* + H*", "values": "as above"}, {"step": "CH2CCH* → CHCCH* + H*", "values": "as above"}, {"step": "CH3CO* → CH3C* + O*", "values": "as above"}, {"step": "CHCCH* → CHC* + CH*", "values": "as above"}, {"step": "CCO* → CO* + C*", "times": "2", "values": "as above"}, {"step": "CH3C* → CH2C* + H*", "values": "as above"}, {"step": "CH2C* → CHC* + H*", "values": "as above"}, {"step": "CHC* → CH* + C*", "times": "2", "rev-vdW-DF2": [-0.58, 1.35, -0.8, 1.6, 3.3], "r²SCAN+rVV10": [-0.71, 1.35, -0.9, 1.6, 3.3], "optB88-vdW": [-0.47, 1.4, -1.4, 1.1, 2.9], "RPBE": [-0.56, 1.35, -0.8, 1.6, 3.3], "bonds_at_the_saddle": "C–C 1.95 Å", "log10_prefactor": 13.5}, {"step": "CO* → CO(g)", "times": "4", "rev-vdW-DF2": [2.24, 2.24, -7.5, -3.5, -0.7], "r²SCAN+rVV10": [2.48, 2.48, -10.0, -5.6, -2.5], "optB88-vdW": [2.2, 2.2, -7.1, -3.2, -0.4], "RPBE": [1.87, 1.87, -3.6, -0.3, 2.0], "log10_prefactor": 16.2}, {"step": "CH* → C* + H*", "times": "7", "values": "as above"}, {"step": "2 H* → H2*, with no saddle by assumption", "times": "17/2", "values": "as above"}, {"step": "H2* → H2(g)", "times": "17/2", "values": "as above"}, {"step": "Ir* → Ir(s)", "values": "as above"}, {"step": "H* + O* → OH*", "times": "4", "values": "as above"}, {"step": "2 OH* → H2O* + O*", "times": "2", "values": "as above"}, {"step": "H2O* → H2O(g)", "times": "2", "values": "as above"}]}, "by_thermodynamics": {"about": "Each reactant's most favourable overall reaction by itself or with the film, whatever its rate, among the calculated solids and this network's gases, by rev-vdW-DF2's free energy at 300 °C.", "Ir(acac)3": {"reaction": "Ir(acac)3(g) → Ir(s) + 27/4 C(s) + 3 CO2(g) + 21/4 CH4(g)", "electronic energy, and free energy at 200, 300 and 400 °C with each gas at 1 bar, in eV": {"rev-vdW-DF2": [-4.68, -9.81, -10.78, -11.72], "r²SCAN+rVV10": [-4.52, -9.65, -10.61, -11.55], "optB88-vdW": [-4.56, -9.69, -10.65, -11.59], "RPBE": [-5.51, -10.64, -11.61, -12.55]}, "agreement": "The functionals agree on the sign at 300 °C, where they differ by up to 1.00 eV, or 9% of its mean size."}, "O2": {"reaction": "Ir(s) + O2(g) → IrO2(s)", "electronic energy, and free energy at 200, 300 and 400 °C with each gas at 1 bar, in eV": {"rev-vdW-DF2": [-2.81, -1.81, -1.61, -1.41], "r²SCAN+rVV10": [-2.98, -1.98, -1.78, -1.58], "optB88-vdW": [-3.06, -2.06, -1.87, -1.67], "RPBE": [-1.8, -0.8, -0.61, -0.41]}, "agreement": "The functionals agree on the sign at 300 °C, where they differ by up to 1.26 eV, or 86% of its mean size."}, "H2": "none"}, "decomposition_in_the_gas": {"method": "Single points in Gaussian bases in our DFT code, on PBE0-D3(BJ) structures, for the single steps that a search with the learned potential OrbMol-v2 found likeliest. Saddles have transition-state theory's rates, and bonds that break without one a ceiling, from rejoining at every collision. The rates are for 10 Pa of the vapour in 100 Pa of N2, and are forward ones alone, so less is lost where the products rejoin. Surfaces, chains and routes of several steps aren't counted, and can be far faster. Against 5 measured rates of silanes' and aluminium alkyls' eliminations at high pressure, the rates were off by a mean factor of 18.1 in ωB97M-V, 19.8 in PBE0-D3(BJ) and 86.0 in r²SCAN-D4. As free-energy barriers, in ωB97M-V, 8 differences between them of over 0.2 eV (0.68 on average) were 29% off, and 100% had the right sign. So ωB97M-V missed our pass mark (tenfold, with differences under 50% off and 85% right in sign). No transition metal's rate was checked, nor the slowing at low pressure. These rates aren't in the simulation.", "Ir(acac)3": {"fastest_at_400_°C": "Ir(acac)3 → Ir(acac)2 + acac", "log10 of a ceiling on the calculated channels' forward rate per second at 200, 300 and 400 °C": {"ωB97M-V": [-12.3, -6.2, -2.0], "PBE0-D3(BJ)": [-11.5, -5.6, -1.4], "r²SCAN-D4": [-12.6, -6.5, -2.2], "ωB97M(2)": [-14.3, -7.9, -3.4]}}, "O2": {"fastest_at_400_°C": "O2 → 2 O", "log10 of a ceiling on the calculated channels' forward rate per second at 200, 300 and 400 °C": {"ωB97M-V": [-48.3, -38.7, -32.0], "PBE0-D3(BJ)": [-49.1, -39.4, -32.5], "r²SCAN-D4": [-51.4, -41.2, -34.1], "ωB97M(2)": [-47.9, -38.4, -31.7], "CCSD(T)": [-45.8, -36.6, -30.2]}}, "H2": {"fastest_at_400_°C": "H2 → 2 H", "log10 of a ceiling on the calculated channels' forward rate per second at 200, 300 and 400 °C": {"ωB97M-V": [-39.8, -31.6, -25.8], "PBE0-D3(BJ)": [-38.0, -30.1, -24.5], "r²SCAN-D4": [-39.4, -31.3, -25.6], "ωB97M(2)": [-39.8, -31.6, -25.8], "CCSD(T)": [-40.2, -31.9, -26.1]}}}}, "simulated_growth": {"about": "Simulated every 25 °C. Growth is the metal's atoms a nm² in the last cycle, and counts from 0.15. It's unlimited, as in chemical vapour deposition, if it's over 30 or if a dose of the precursor by itself still deposits over a quarter as much after 200 to 1,900 s of it, on the shared steps, which lack any traps or routes that this cycle's add. That deposit may then still be changing, by tenfold or more. What one reactant deposits otherwise is named at about that share, and etching is a net loss of the metal. Such rates assume an endless supply of gas. Self-limited growth needn't be saturated, since the cycle may clear the residues that stop a reactant by itself. A window is where growth is self-limited, the metal's share of the deposit is within 9 at.% of the film's, the precursor doesn't go on depositing with its residues, and no foreign solid is named. One is named only if it's favoured at the end of every dose (in unlimited growth, of the precursor's), among the elements and the incomplete set of compounds, nearly all binary, that were calculated. The face also has to hold over one atom a nm² of each of its foreign elements, even if only in whole ligands, so a solid may be favoured within a window too. Of several, the one that gains most for each of its atoms is named, though another may be more stable. Wherever growth passed those tests as self-limited, up to five cycles were also run with the precursor's dose 100 times as long, and likewise with that of any co-reactant with Al or Zn. The precursor's part of a deposit is its metal, and that co-reactant's is all the rest. Unless that part was then under 4.5 atoms a nm², or under 7.5 times the usual growth, whole runs followed with the dose 10 and 100 times as long, and one that swings gives its mean. A rise from one length to the next is steep if each usual dose's length adds over 0.15 atoms a nm², and over a quarter of the usual growth. Growth doesn't count as self-limited where that part passes 45 atoms a nm² (80 for the precursor on a metal, with a co-reactant of Si or B, or with one of Al or Zn where the precursor alone deposits under 0.15) with or after a steep rise, even if it then levels off. Where the hundredfold dose gave under 45, but over 13.5 and over 22.5 times the usual growth, a dose 1,000 times as long was run too, which counts only if its own rise is steep. All those runs start from the clean face, which a longer dose can poison sooner, so a rise can be missed. The amounts are given up to 400 °C, and not for the further runs. All four functionals put every checked deposition from a halide, a carbonyl or RuO4 too far uphill, by about half of its enthalpy's mean size, so a lack of growth, or etching, may be false even where they agree.", "doubt": "The precursor's carbon has no sink in the model's main runs, so any that stays shuts the face, and limits the growth by assumption. A lack of deposition by the precursor alone, or a window's upper end, is therefore no sign that it's stable. In the other limit, if its carbon can also become graphite with no barrier, which may be too easy, the precursor alone first goes on depositing at 250 °C in rev-vdW-DF2. Only bare C atoms and chains become graphite, so any other fragments can jam the face, and delay that by over 100 K. IrO2 or IrO3 leaves as fast as its vapour pressure in the model allows at 325 to 650 °C in rev-vdW-DF2; 500 to 650 °C in r²SCAN+rVV10; 350 to 650 °C in optB88-vdW. That rate is an upper bound, and the pressure can be several powers of ten off, so any etching, onset or end of growth there is unsure. Up to 400 °C the film is etched as IrO3 in only some functionals (375 to 400 °C in rev-vdW-DF2; 400 °C in optB88-vdW; 50 to 400 °C in RPBE), so that may be their error. At 50 °C that gas's vapour pressure is about 1e-21 Pa in rev-vdW-DF2, 1e-30 Pa in r²SCAN+rVV10, 1e-22 Pa in optB88-vdW and 1e2 Pa in RPBE. Near or below the simulated amounts of C*, DFT's layers rebuild the face or react, so their saturation is unsure, and a real face may go on reacting.", "rev-vdW-DF2": {"outcomes": {"50 to 350 °C": "self-limited growth", "375 to 650 °C": "etching"}, "°C": [100, 150, 200, 250, 300, 350, 400], "Ir in a cycle": [0.71, 0.74, 0.76, 0.69, 0.6, 0.22, -6.1], "Ir from the precursor alone, with no sink for its carbon": [0, 0, 0, 0, 0, 0, 0], "Ir from the precursor alone, if its residues can form solids, and its carbon graphite, with no barrier": [0, 0.019, 0.036, 0.3, 3.0, 23, 130], "C left in broken ligands by its first dose": [10, 10, 8.9, 7.7, 6.7, 6.7, 6.7]}, "r²SCAN+rVV10": {"outcomes": {"50 to 75 °C": "no growth of Ir", "100 to 525 °C": "self-limited growth", "550 °C": "no growth of Ir", "575 to 650 °C": "etching"}, "°C": [100, 150, 200, 250, 300, 350, 400], "Ir in a cycle": [0.18, 0.61, 0.65, 0.67, 0.65, 0.67, 0.66], "Ir from the precursor alone, with no sink for its carbon": [0, 0, 0, 0, 0, 0, 0], "Ir from the precursor alone, if its residues can form solids, and its carbon graphite, with no barrier": [0, 0.007, 0.0057, 0.055, 0.98, 8.8, 57], "still_changing_in_the_last_cycle": "75 to 100 °C", "earlier_cycles_that_did_grow_where_the_last_doesn't,_if_ten_or_more": {"75 °C": 17}, "C left in broken ligands by its first dose": [8.5, 9.4, 9.3, 8.4, 7.3, 6.8, 6.8], "at_75_°C_where_the_cycles_give_no_growth": {"left_on_each_nm2": {"H*": 14, "C2H2*": 1.0, "Ir(CH3C(O)CHC(CH2)O)(acac)*": 0.41, "CH*": 0.33}, "most_limiting_step": "None was confirmed. Making Ir(CH3C(O)CHC(CH2)O)(acac)2* → Ir(acac)2* + CH3C(O)CHC(CH2)O* ten times faster both ways raises the growth a few cycles later from 0.09 to 0.18, the most of 53 tried that pile up no residue, but that gain fades. Over the last 20 of 200 more cycles the mean growth is 0.046 with that haste, and 0.046 without. No other step was followed so long."}}, "optB88-vdW": {"outcomes": {"50 °C": "no growth of Ir", "75 to 350 °C": "self-limited growth", "375 °C": "no growth of Ir", "400 to 650 °C": "etching"}, "°C": [100, 150, 200, 250, 300, 350, 400], "Ir in a cycle": [0.72, 0.74, 0.76, 0.69, 0.64, 0.49, -1.5], "Ir from the precursor alone, with no sink for its carbon": [0, 0, 0, 0, 0, 0, 0], "Ir from the precursor alone, if its residues can form solids, and its carbon graphite, with no barrier": [0, 0, 0.034, 0.55, 8.8, 110, 880], "earlier_cycles_that_did_grow_where_the_last_doesn't,_if_ten_or_more": {"50 °C": 11}, "C left in broken ligands by its first dose": [11, 11, 9.3, 7.7, 7.0, 6.8, 6.7], "at_50_°C_where_the_cycles_give_no_growth": {"left_on_each_nm2": {"H*": 13, "CH2CCH*": 3.9, "C2H2*": 0.43, "CH3C(O)O*": 0.14}, "most_limiting_step": "CHCCH* → CHC* + CH*, in the dose and purge of O2. Its barrier on the bare face is 1.04 eV. Made ten times faster both ways, it raises the growth a few cycles later from 0.056 to 0.24, the most of 58 tried that pile up no residue. Over the last 20 of 200 more cycles the mean growth is 0.28 with that haste, and 0.055 without."}}, "RPBE": {"outcomes": {"50 to 650 °C": "etching"}, "°C": [100, 150, 200, 250, 300, 350, 400], "Ir in a cycle": [-20000, -13000000, -12000000, -10000000, -8800000, -7600000, -6500000], "Ir from the precursor alone, with no sink for its carbon": [0, 0, 0, 0, 0, 0, 0], "Ir from the precursor alone, if its residues can form solids, and its carbon graphite, with no barrier": [0, 0, 0, 0, 0, 0, 0], "C left in broken ligands by its first dose": [0, 0, 0, 0, 0, 0, 0]}, "rev-vdW-DF2, if every adsorbate crowds every other": {"50 to 150 °C": "self-limited growth, with solid C favoured", "175 to 350 °C": "self-limited growth", "375 to 650 °C": "etching"}}, "one_simulated_cycle": {"about": "Cycle 3 of rev-vdW-DF2's simulation at 200 °C, on each nm². Only the largest amounts are given.", "doses": [{"dose": "Ir(acac)3", "gases_given_off_less_taken_up": {"H2(g)": 5.8, "CO(g)": 2.0, "H2O(g)": 1.1, "Ir(acac)3(g)": -0.76, "CO2(g)": 0.37}, "left_after_its_purge": {"C*": 4.5, "CHC*": 0.78, "CHCCH*": 0.64, "CO*": 0.64, "CCO*": 0.13, "H*": 0.1}}, {"dose": "O2", "gases_given_off_less_taken_up": {"O2(g)": -16, "CO2(g)": 9.0, "H2O(g)": 1.2}, "left_after_its_purge": {"O*": 13}}, {"dose": "H2", "gases_given_off_less_taken_up": {"H2(g)": -14, "H2O(g)": 13}, "left_after_its_purge": {"H*": 0.081}}]}, "simulated_window_up_to_400_°C": {"rev-vdW-DF2": "50 to 350 °C", "r²SCAN+rVV10": "100 to 400 °C", "optB88-vdW": "75 to 350 °C", "RPBE": "none", "agreement": "The functionals disagree on whether there is one.", "rev-vdW-DF2, if every adsorbate crowds every other": "175 to 350 °C", "rev-vdW-DF2, if the steps whose tops weren't found have no barrier": "50 to 350 °C", "what the precursor's own deposition leaves of each window if its carbon can also become graphite with no barrier": {"rev-vdW-DF2": "50 to 225 °C", "r²SCAN+rVV10": "100 to 250 °C", "optB88-vdW": "75 to 225 °C"}, "caveat": "Within rev-vdW-DF2's window, a long dose of the precursor by itself favours solid C. It might go on decomposing on that solid, which the model can't show, so a real window may end far lower.", "solids_within_a_cycle": "At 200 °C rev-vdW-DF2 favours solid C after Ir(acac)3, by 0.67 eV an atom; and IrO2 after O2, by 0.51 eV an atom. The model keeps such atoms on top, for another dose to remove, so a real film may be less pure, or that solid."}}